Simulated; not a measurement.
{"formula": "La2ZnPtO6", "space_group": "P2_1/c", "property": "point defect", "of": {"defect": "Mg on La's site"}, "method": {"name": "HSE06 supercell at one k-point, with the atoms held where r²SCAN left them after a search in PBEsol, and corrected for its size", "program": "VASP 6.6.1, with our DFT code for the band gap and the permittivities, and pydefect 0.10.1 for the correction", "known_error": "Only two deep acceptors' levels were checked, which were 0.06 and 0.13 eV deeper than measured; it binds localised holes less deeply than our study in r²SCAN, by up to 2 eV in the widest gaps."}, "notes": ["Charges from +1 to −1 were calculated, in a supercell of 80 atoms whose images lie 11.2 Å apart. There, at one mean-value k-point, away from Γ, VASP relaxed ten defect structures with PBEsol, and then, with r²SCAN, the best at each charge that the defect held. A relaxation stops, often at its first step in the second functional, once it is predicted to gain under 4 meV more in the first or 8 meV in the second, and that gain is counted. One that runs out of steps may have up to 50 meV left. The size correction (after Kumagai and Oba) uses a static permittivity of 20 to 21 by axis.", "Only the nearest neighbours are listed, so longer bonds may be left out.", "In such a compound of Pt, HSE06's gap may be too wide as well as too narrow, and the levels' depths err with it.", "The remaining notes are on the crystal's structure and ground state.", "The gap of an oxide of Zn, Cd, In or tetravalent Sn in r²SCAN is often half the real one."], "caution": "Some of these results are doubtful; see the notes after them.", "values": {"host_band_gap_eV": 3.35, "stable_charges": [0, -1], "further_charges_may_be_stable": true, "transition_levels": [{"charges": "0/-1", "above_valence_band_eV": null, "below_conduction_band_eV": null}]}, "structure": {"cell": {"a": 5.591, "b": 5.7, "c": 9.703, "beta": 125.19}, "sites": [["La", "4e", 0.2607, 0.0494, 0.7495], ["Zn", "2a", 0, 0, 0], ["Pt", "2d", 0.5, 0, 0.5], ["O", "4e", 0.1648, 0.0213, 0.2525], ["O", "4e", 0.2553, 0.7037, 0.0464], ["O", "4e", 0.3462, 0.2106, 0.0475]], "relaxed_in": "r²SCAN", "starting_structure": "a calculated one from the Open Quantum Materials Database"}, "ground_state": {"method": "r²SCAN", "program": "our DFT code", "energy_above_hull_meV_per_atom": 0, "magnetic_order": "none"}, "notes_on_the_results": {"notes": ["VASP then ran HSE06 on three of the defect's structures and on the perfect cell, with the atoms held. Those are the states that were stable in r²SCAN or might become so, and the hybrid hasn't tested any other charge. The valence-band top is the perfect cell's highest level, moved by r²SCAN's step from its k-point to the true top, and the gap of 3.3 eV is HSE06's by our DFT code. These values leave out spin–orbit coupling, which narrows the ground state's gap by 0.10 eV.", "As the Fermi level rises through the gap, the defect's charge goes from 0 to −1. (0/−1) isn't settled: at a charge of 0, the study in r²SCAN, with self-interaction taken out, traps its hole, and the hybrid binds it less than that study does, and by under 0.6 eV if at all, on a structure from that study. It isn't known whether the defect can turn positive.", "Counting from the valence-band top, the study from r²SCAN's energies, in the same gap, has (0/−1) at 0.42 eV. That study's energy at a charge of 0 isn't plain r²SCAN's, whose self-interaction tends to spread a carrier. The trapped hole's energy is taken from its orbital, as calculated in the same structure without that carrier.", "At a charge of −1, it has 6 O at 2.05 to 2.95 Å, where La had 8 O at 2.40 to 2.80 Å (of which 2 O are now 3.06 to 3.10 Å away).", "With self-interaction taken out, the study in r²SCAN traps a hole 0.42 eV from the valence-band top, at a charge of 0. Methods can differ by half an eV or more on such a carrier, even on one structure.", "These further numbers aren't settled. A state at a charge of 0 isn't counted, since a carrier is bound less than in r²SCAN with its self-interaction taken out. If it is counted, then by HSE06's own states, at 0 and −1, (0/−1) lies 0.27 eV above the valence-band top.", "No starting structure put a second hole into the first one's distortion, so a state with two may lie lower than any here, which would deepen its level or add one."]}, "run_times": {"this_property": ["Our DFT code, r²SCAN single point (20 atoms, 36 k-points): 14 s on 4 vCPUs (AMD EPYC).", "Our DFT code, HSE06 single point (20 atoms, 32 k-points): 90 s on 16 vCPUs (AMD EPYC).", "Our DFT code, r²SCAN single point with band energies (20 atoms, 72 k-points, bands at 4 k-points): 20 s on 4 vCPUs (AMD EPYC).", "Our DFT code, r²SCAN DFPT Γ-point phonons, permittivity and Born charges with their ground state (20 atoms, 75 k-points, further k-points of its own for the field's response): 84 s on 16 vCPUs (AMD EPYC).", "pydefect, finite-size charge corrections, 20 runs: 2 to 4 s each on 4 vCPUs, summing to 53 s.", "Its runs, timed or not, include those on the perfect crystal, and the semilocal search for the defect's structures."]}}